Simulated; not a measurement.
{"formula": "BaNi4P2", "space_group": "R-3m", "property": "plasma frequency and Fermi velocity", "method": {"name": "r²SCAN", "program": "The DFT code and BoltzTraP2 26.3.1", "known_error": "In our tests on 28 metals, its plasma frequencies missed the measured ones by 13% in the median and were mostly too high, most of all in the magnets Fe and FeSn, at 1.7 and 2.6 times the measured."}, "notes": ["BoltzTraP2 interpolated the bands from 540 irreducible k-points. The sums over the Fermi surface are at 300 K, without spin–orbit coupling. The plasma frequency is Drude's, unscreened. All electrons are taken to have one mean free path λ, which isn't calculated. Correlations that make electrons heavier are left out."], "structure": {"cell": {"a": 3.898, "c": 24.284}, "sites": [["Ba", "3a", 0, 0, 0], ["Ni", "6c", 0, 0, 0.1447], ["Ni", "6c", 0, 0, 0.444], ["P", "6c", 0, 0, 0.2357]], "relaxed_in": "r²SCAN", "starting_structure": "a calculated one from the Alexandria database"}, "values": {"plasma_frequency_eV": 4.13, "rms_fermi_velocity_1e5_m_per_s": 3.31, "resistivity_times_mean_free_path_1e-16_ohm_m2": 11.0, "lowest_plasma_frequency_eV": 2.72, "highest_plasma_frequency_eV": 4.68, "resistivity_times_mean_free_path_along_best_axis_1e-16_ohm_m2": 9.17, "resistivity_times_mean_free_path_along_worst_axis_1e-16_ohm_m2": 18.0}, "ground_state": {"method": "r²SCAN", "program": "dft", "energy_above_hull_meV_per_atom": 101, "magnetic_order": "none"}, "notes_on_the_results": {"notes": ["The plasma frequency is 4.68 eV in the ab plane and 2.72 along c, with a root mean square of 4.13. On their own k-mesh, these sums have 0.91 states per eV and atom at the Fermi level.", "The resistivity times λ is 9.17 × 10⁻¹⁶ Ω m² in the ab plane and 18.0 along c, with a harmonic mean of 11.0."]}, "run_times": {"this_property": ["r²SCAN single point with band energies, 2 runs (7 atoms, 400 k-points): 24 s (bands at 80 k-points) and 49 s (bands at 264 k-points) on 4 vCPUs (Intel Xeon).", "r²SCAN single point with band energies, 3 runs (7 atoms, 400 k-points): from 12 s (bands at 320 k-points) to 18 s (bands at 540 k-points) on 16 vCPUs (Intel Xeon), summing to 44 s.", "BoltzTraP2, band interpolation and Boltzmann transport, 3 runs (7 atoms, 6 bands): from 5 s (264 irreducible k-points) to 8 s (540 irreducible k-points) on 4 vCPUs (Intel Xeon), summing to 19 s.", "Together these used 18 vCPU-minutes."]}}